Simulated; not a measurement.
{"property": "cleavage", "host": "TiN", "host_structure": "rock-salt", "plane": "(2 1 1)", "series": ["The cleavage of rock-salt TiN", "The cleavage of rock-salt crystals on (2 1 1)"], "definition": "The work of separation is the energy to part the crystal at a cut, per unit area, and so is the sum of the two new faces' energies. The rigid one moves the two sides apart with no atom relaxed, and the traction is its slope with the opening. The cut is the one with the lowest relaxed work that was found in the plane's own cell, and the lowest work also counts any wider cell that was searched. Griffith's toughness is the stress intensity at which a sharp mode-I crack on this plane releases the lowest work, by anisotropic elasticity in plane strain. It is given as a range over the directions of the crack's front. It leaves out lattice trapping and plastic flow, so a ductile metal's real toughness is far higher. The z axis is the plane's normal, so a slab's upper face is (2 1 1).", "method": "r²SCAN in VASP 6.6.1 (a patched build), on 36 atoms that are 15.5 Å thick, in a cell of 2.99 × 7.33 Å, with about 12.5 Å of vacuum once they're apart. The learned potential PET-MAD ranked 2 cuts of the plane's own cell, and searched the lowest for other forms, in 90 relaxations from shakes and bursts of heat. No wider cell was searched. r²SCAN then relaxed the starts that are listed, and every value and structure here is DFT's. No atom was added or removed, and a reconstruction of a longer period would be missed. Forms in which N or O pairs as in a molecule were left out, where there was any other. Proposed forms in which a layer peels off were left out, since in a metastable crystal they begin another phase. So were clean faces on which the search's heat or hard shakes had put an atom on another element's site, or sunk one metal below another, which takes diffusion. The slab's middle, with 8 of its atoms, was held as in the crystal. The rest was relaxed on 32 k-points, and the energy is on 96 k-points, with Methfessel–Paxton smearing of 0.2 eV and, where its faces differ, a dipole correction. A relaxation had that only if the slab has a gap and its two vacuum levels differ by over 1 eV. The closed cell has the same points in the plane, and its cut was opened by lengthening its third vector, with fewer points along that as it opens, which can move the curve's tail by up to 3% of the work. All values are from plane waves to 600 eV and the PAW datasets Ti_sv_GW and N_GW_new. Stresses were corrected for the basis's Pulay stress. Moments, parallel on each face, were tried on any d elements among the atoms that lose bonds, and then also on any C or N that loses about three or more. A magnetic state is given if it's over 4 meV lower, so where moments are just setting in, a traction can be too high by a few per cent of the peak. PBEsol, RPBE and r²SCAN+rVV10 repeated the key energies, and the traction at r²SCAN's peak, as single points on its structures, strained to their own lattices, but for r²SCAN+rVV10, which is on r²SCAN's. The other functionals had the starting moments of r²SCAN's magnetic states, and tried no others. Bader's charges are from critic2. Neighbours are listed out to 2.58 Å, or to 1.22 times the nearest one's distance if that is more, and gaps are those on the k-mesh. There is no spin–orbit coupling, zero-point motion or temperature.", "known_errors": "The main method missed its check against published measurements, most of them taken from abstracts or at second hand: Griffith's toughness was off by 64% (1.3 MPa√m) at the median of 12 measured planes of metallic crystals, and too low in 9, as plastic flow adds to the real one, and the order was right in 60% of the pairs whose measurements differ by over 30%. The plane of lowest toughness was one that is seen to cleave most readily in 36 of 47 crystals. In a sample of planes, a finer k-mesh or a thicker slab moved the work by under 1%, but by 3% where a face reconstructs deeply. Single points in a second code, our DFT code, on the same structures gave most works within 2%, and all within about 4%. With dispersion a slab still attracts its images: twice the vacuum raised such functionals' works by up to 0.013 J/m², which is 3% of a layered crystal's. A harder search of the wider cells was then added wherever a wider form competes, except in metallic elements, but such a plane may have a still lower one. The traction is that of the cut of the lowest rigid work, and on the learned potential another cut's peak is over 10% lower in 4% of planes.", "doubts": ["Some of these results are doubtful; see the notes after them."], "rigid_work_of_separation_J_per_m2": {"r2SCAN": 8.02, "PBEsol": 8.31, "RPBE": 6.79, "r2SCAN+rVV10": 8.66}, "relaxed_work_of_separation_J_per_m2": {"r2SCAN": 5.97, "PBEsol": 6.4, "RPBE": 4.88, "r2SCAN+rVV10": 6.61}, "agreement_on_the_lowest_work": "The methods span 1.73 J/m², or 29% of their mean size.", "peak_traction_GPa": {"r2SCAN": 54.0, "PBEsol": 55.1, "RPBE": 46.5, "r2SCAN+rVV10": 55.8}, "agreement_on_the_traction": "The methods span 9.3 GPa, or 18% of their mean size.", "opening_at_the_peak_r2SCAN_ang": 0.6, "Griffith_toughness_r2SCAN_MPa_sqrt_m": [1.76, 1.78], "stiffness_along_the_normal_r2SCAN_GPa": 564, "cut": {"bonds_broken_in_the_cell": "8 Ti–N of 2.12 Å", "outermost_atoms": "1 Ti + 1 N on both faces", "gap_between_its_atomic_planes_ang": 0.86, "bonds_broken_per_nm2": 36.5, "rigid_work_per_broken_bond_r2SCAN_eV": 1.37}, "perfect_crystal_r2SCAN": {"space_group": "Fm-3m (225)", "conventional_cell_to_which_the_indices_refer": {"a_ang": 4.231}, "atoms": [{"element": "Ti", "neighbours_ang": "6 N at 2.116", "bader_charge_e": 1.82}, {"element": "N", "neighbours_ang": "6 Ti at 2.116", "bader_charge_e": -1.82}]}, "rigid_opening_r2SCAN": {"columns": ["opening_ang", "energy_J_per_m2", "traction_GPa", "largest_moment_muB"], "rows": ["0 | 0.0 | 0.0 | –", "0.15 | 0.229 | 28.1 | –", "0.3 | 0.788 | 44.5 | –", "0.45 | 1.525 | 52.3 | –", "0.6 | 2.331 | 54.0 | –", "0.8 | 3.388 | 50.6 | –", "1.05 | 4.554 | 42.0 | –", "1.4 | 5.787 | 28.6 | 0.28", "1.9 | 6.857 | 14.6 | 0.53", "2.6 | 7.526 | 5.87 | 0.58", "3.6 | 7.877 | 1.73 | 0.59", "apart | 8.022 | – | 0.6"]}, "starts_on_the_coarser_mesh_r2SCAN": [{"start": "the rigid cut", "cut": {"bonds_broken_in_the_cell": "8 Ti–N of 2.12 Å", "outermost_atoms": "1 N on the upper face and 1 Ti on the lower", "shape": "it shares one atomic plane's atoms between the sides"}, "work_J_per_m2": 6.03}, {"start": "the rigid cut", "work_J_per_m2": 6.02}, {"start": "a trial of moments", "cut": {"bonds_broken_in_the_cell": "8 Ti–N of 2.12 Å", "outermost_atoms": "1 N on the upper face and 1 Ti on the lower", "shape": "it shares one atomic plane's atoms between the sides"}, "work_J_per_m2": 5.98}, {"start": "a trial of moments that has some on C or N", "cut": {"bonds_broken_in_the_cell": "8 Ti–N of 2.12 Å", "outermost_atoms": "1 N on the upper face and 1 Ti on the lower", "shape": "it shares one atomic plane's atoms between the sides"}, "work_J_per_m2": 5.98}, {"start": "a trial of moments", "work_J_per_m2": 5.97, "ended": "as the one given"}, {"start": "a trial of moments that has some on C or N", "work_J_per_m2": 5.97}, {"start": "a shake of the best", "work_J_per_m2": 5.97}], "relaxed_slab_r2SCAN": {"work_function_eV": 4.05, "moment_muB_per_cell": 1.72, "outermost_atoms_of_either_face": [{"element": "N", "depth_ang": 0.0, "moved_outwards_ang": -0.18, "moved_sideways_ang": 0.09, "neighbours_ang": "2 Ti at 1.890, 1 Ti at 1.952", "bader_charge_e": -1.41, "moment_muB": 0.01}, {"element": "Ti", "depth_ang": 0.04, "moved_outwards_ang": -0.22, "moved_sideways_ang": 0.03, "neighbours_ang": "1 N at 1.945, 2 N at 1.989", "bader_charge_e": 1.3, "moment_muB": 0.38}, {"element": "Ti", "depth_ang": 0.62, "moved_outwards_ang": 0.06, "moved_sideways_ang": 0.16, "neighbours_ang": "2 N at 1.890, 1 N at 2.059, 2 N at 2.244", "bader_charge_e": 1.73, "moment_muB": -0.02}, {"element": "N", "depth_ang": 0.68, "moved_outwards_ang": 0.0, "moved_sideways_ang": 0.05, "neighbours_ang": "2 Ti at 1.989, 2 Ti at 2.099, 1 Ti at 2.150", "bader_charge_e": -1.73, "moment_muB": -0.02}, {"element": "Ti", "depth_ang": 1.44, "moved_outwards_ang": 0.11, "moved_sideways_ang": 0.01, "neighbours_ang": "1 N at 1.952, 2 N at 2.099, 2 N at 2.166, 1 N at 2.192", "bader_charge_e": 1.88, "moment_muB": 0.0}], "structure": {"cell_ang": [[2.992, 0.0, 0.0], [0.0, 7.329, 0.0], [0.0, 0.0, 27.2]], "atoms_ang": ["Ti 2.992 -4.853 6.467", "N -2.992 6.198 6.432", "Ti 4.488 -7.487 7.056", "N -1.496 3.619 7.110", "Ti 5.984 -9.780 7.870", "N 0.000 1.242 7.971", "Ti 7.480 -12.219 8.907", "N 1.496 -1.210 8.826", "Ti 8.976 -14.610 9.668", "N 2.992 -3.643 9.710", "Ti 10.472 -17.100 10.569", "N 4.488 -6.115 10.591", "Ti 11.968 -19.545 11.444", "N 5.984 -8.544 11.421", "Ti 13.464 -21.987 12.296", "N 7.480 -10.994 12.296", "Ti 14.960 -24.430 13.160", "N 8.976 -13.437 13.160", "Ti 16.456 -26.873 14.024", "N 10.472 -15.880 14.024", "Ti 17.952 -29.316 14.887", "N 11.968 -18.323 14.887", "Ti 19.448 -31.759 15.740", "N 13.464 -20.772 15.763", "Ti 20.945 -34.203 16.615", "N 14.960 -23.201 16.593", "Ti 22.441 -36.693 17.516", "N 16.456 -25.673 17.474", "Ti 23.937 -39.084 18.277", "N 17.952 -28.106 18.357", "Ti 25.433 -41.524 19.313", "N 19.448 -30.558 19.213", "Ti 26.929 -43.816 20.127", "N 20.945 -32.935 20.074", "Ti 28.425 -46.450 20.716", "N 22.441 -35.515 20.752"]}}, "notes_on_the_results": {"doubts": ["r²SCAN gave the host's atoms at the faces moments of up to 0.6 μB, though the crystal isn't a magnet. It tends to overstate metals' magnetism."]}, "run_times": ["r²SCAN relaxation of the crystal, in VASP (2 atoms): 165 s on 16 vCPUs (AMD EPYC).", "a search of cuts and their faces on the learned potential PET-MAD (36 atoms): 307 s on 16 vCPUs (AMD EPYC).", "r²SCAN relaxation of a slab, in VASP, 6 runs (36 atoms): 3,174 to 8,989 s each on 32 vCPUs (AMD EPYC).", "r²SCAN relaxation of a slab, from a shake, in VASP (36 atoms): 7,821 s on 32 vCPUs (AMD EPYC).", "r²SCAN single point of a slab, in VASP, 5 runs (36 atoms): 859 to 5,814 s each on 32 vCPUs (AMD EPYC).", "r²SCAN single point of the closed cell, in VASP (36 atoms): 1,294 s on 32 vCPUs (Intel Xeon).", "r²SCAN single point of a partly opened cut, in VASP, 10 runs (36 atoms): 1,601 to 10,590 s each on 32 vCPUs (AMD EPYC).", "PBEsol relaxation of the crystal, in VASP (2 atoms): 27 s on 16 vCPUs (AMD EPYC).", "PBEsol single point of the closed cell, in VASP (36 atoms): 1,466 s on 32 vCPUs (AMD EPYC).", "PBEsol single point of a slab, in VASP, 4 runs (36 atoms): 2,606 to 7,928 s each on 32 vCPUs (AMD EPYC, Intel Xeon).", "PBEsol single point of a partly opened cut, in VASP (36 atoms): 2,116 s on 32 vCPUs (AMD EPYC).", "RPBE relaxation of the crystal, in VASP (2 atoms): 20 s on 16 vCPUs (AMD EPYC).", "RPBE single point of the closed cell, in VASP (36 atoms): 1,636 s on 32 vCPUs (AMD EPYC).", "RPBE single point of a slab, in VASP, 2 runs (36 atoms): 2,187 to 2,650 s each on 32 vCPUs (AMD EPYC).", "RPBE single point of a partly opened cut, in VASP (36 atoms): 2,228 s on 32 vCPUs (AMD EPYC).", "r²SCAN+rVV10 single point of the closed cell, in VASP (36 atoms): 1,942 s on 32 vCPUs (AMD EPYC).", "r²SCAN+rVV10 single point of a slab, in VASP, 2 runs (36 atoms): 3,139 to 3,421 s each on 32 vCPUs (AMD EPYC).", "r²SCAN+rVV10 single point of a partly opened cut, in VASP (36 atoms): 2,163 s on 32 vCPUs (AMD EPYC).", "r²SCAN phonons and stiffness of the unstrained crystal, in VASP (32 atoms): 1,745 s on 32 vCPUs (AMD EPYC)."]}